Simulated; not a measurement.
{"conductor": "RhSi (MnP type)", "space_group": "Pnma (62)", "shape": "a free-standing wire along [100]", "atoms_in_the_bare_cut's_repeat": "Rh3Si3", "nominal_diameter_nm_at_r²SCAN's_lattice": 0.43, "series": ["The wires of RhSi (MnP type) along [100]"], "about": "The ballistic conductance counts the channels that are open along the current, with the atoms at rest. It's the most that this perfect periodic structure could pass, with ideal contacts, and isn't a resistivity: a real line conducts far less once it's longer than a mean free path, and roughness can scatter its surface's states most.", "method": "Plane-wave PAW DFT in VASP, in r²SCAN, PBEsol, RPBE and PBEsol+SOC, at 450 eV, with the datasets Si and Rh_pv, about 11 Å of vacuum and no dipole correction. The structure is r²SCAN's, and in PBEsol and RPBE it's scaled evenly to that method's own bulk volume, without being relaxed again. PBEsol+SOC adds spin–orbit coupling to PBEsol's converged potential, without further self-consistency. The self-consistent run, which gives the work function, has a Gaussian smearing of 0.06 eV, and k-points that span 60 Å or more. In its fixed potential we took the bands and their slopes at 57 k-points in r²SCAN, on a mesh that is 10 times as fine near the Fermi level. Our own script then continued each level linearly across its cell of that mesh, found the chemical potential at 300 K, and averaged the number of open channels over the electrons' energies. The bulk's values are calculated likewise, along the same direction. The nominal diameter and cross-section are those of a cylinder that holds the conductor's atoms at the bulk's mean volume for an atom. The excess energy is at 0 K, over as much of the bulk crystal as its atoms make. 1 fΩ m² is 10⁻¹⁵ Ω m², and one quantum is 77.5 µS.", "structure_found_by": "Of the round cuts of about this diameter through the crystal, we took the one that breaks the fewest bonds for its girth and keeps near the formula, by a count of bonds and not by DFT. It keeps r²SCAN's bulk lattice along its axis, in the shortest repeat. PBEsol relaxed all its atoms, both as cut and from a shaken start with no symmetry. The shaken one ended no lower, to within 4 meV, so r²SCAN then relaxed the other. Longer repeats and other packings weren't searched, so it needn't be the lowest form, and a real wire might reconstruct or break up. r²SCAN's relaxation has 0.1 eV of smearing, and k-points that span 80 Å or more. With those it also tried a start with parallel moments and one with mixed signs. No moment of 0.1 μB stayed that lowers the cell by 3 meV, so the final runs start with no spin. r²SCAN was also searched again with its final run's settings, from parallel and mixed moments, and the lowest settled state is taken if it's over 3 meV lower, in that method alone and with no further relaxation.", "tests": "Our sums gave free electrons' exact conductance within 1% in one, two and three dimensions, but they can miscount at a node or a small gap, usually upwards, unless the mesh there is very fine. Several metals' bulk conductances are within about 1% of those that a second code, our DFT code, gave by another method, and CoSi's and CuAl2's within 3%. A finer mesh moved most tested bulks' by at most about 1%. In six wires, of Cu, Ru, Mo, NiAl, CoSi and NbAs, a cutoff of 600 eV, 5 Å more vacuum or denser k-points in the self-consistent run moved r²SCAN's conductance by at most 1.3%, its excess energy by 0.2% and its work function by 0.09 eV (2%). Two other settings matter more. ", "lab_check": "The conductance hasn't been checked against measurements. The work functions missed our check, on 24 clean faces of ten elements, in films of 1.5 nm or more, against Derry, Kern and Worth's recommended values (as arXiv:1902.07811 quotes them). On average r²SCAN's were 0.28 eV (5.9%) off, PBEsol's 0.20 eV (4.2%) and RPBE's 0.41 eV (8.7%), mostly too low, where our mark was 5%. Their changes between faces were 38 to 43% off, against a mark of 35%, though about 89% had the right sign.", "doubts": ["Some of these results are doubtful; see the notes after them."], "results": {"r²SCAN": {"ballistic_conductance_along": {"[100]": {"in_quanta_of_2e2_over_h": 1.0, "per_area_of_the_cross_section_per_fOhm_m2": 0.524, "the_bulk's_per_fOhm_m2": 0.117, "over_the_bulk's": 4.48, "quanta_with_the_chemical_potential_shifted_by_eV": {"-0.2": 0.974, "-0.1": 0.996, "+0.1": 1.0, "+0.2": 0.986}, "conductivity_over_the_bulk's_if_all_states_had_one_lifetime": 10.1}}, "density_of_states_at_the_chemical_potential_per_eV_and_atom_of_the_conductor": 0.315, "the_bulk's_density_of_states": 0.266, "work_function_eV": 3.9, "excess_energy_eV_per_atom": 1.623, "excess_energy_per_nominal_surface_J_m2": 2.06}, "PBEsol": {"lengths_scaled_by": 0.9957, "ballistic_conductance_along": {"[100]": {"in_quanta_of_2e2_over_h": 1.0, "per_area_of_the_cross_section_per_fOhm_m2": 0.528, "the_bulk's_per_fOhm_m2": 0.119, "over_the_bulk's": 4.42, "quanta_with_the_chemical_potential_shifted_by_eV": {"-0.2": 0.971, "-0.1": 0.998, "+0.1": 0.998, "+0.2": 0.914}, "conductivity_over_the_bulk's_if_all_states_had_one_lifetime": 11.5}}, "density_of_states_at_the_chemical_potential_per_eV_and_atom_of_the_conductor": 0.287, "the_bulk's_density_of_states": 0.284, "work_function_eV": 3.95, "excess_energy_eV_per_atom": 1.74, "excess_energy_per_nominal_surface_J_m2": 2.23}, "RPBE": {"lengths_scaled_by": 1.0105, "ballistic_conductance_along": {"[100]": {"in_quanta_of_2e2_over_h": 1.0, "per_area_of_the_cross_section_per_fOhm_m2": 0.513, "the_bulk's_per_fOhm_m2": 0.116, "over_the_bulk's": 4.43, "quanta_with_the_chemical_potential_shifted_by_eV": {"-0.2": 0.971, "-0.1": 0.993, "+0.1": 0.999, "+0.2": 0.974}, "conductivity_over_the_bulk's_if_all_states_had_one_lifetime": 9.57}}, "density_of_states_at_the_chemical_potential_per_eV_and_atom_of_the_conductor": 0.372, "the_bulk's_density_of_states": 0.3, "work_function_eV": 3.84, "excess_energy_eV_per_atom": 1.312, "excess_energy_per_nominal_surface_J_m2": 1.63}, "PBEsol+SOC": {"lengths_scaled_by": 0.9957, "ballistic_conductance_along": {"[100]": {"in_quanta_of_2e2_over_h": 1.0, "per_area_of_the_cross_section_per_fOhm_m2": 0.528, "the_bulk's_per_fOhm_m2": 0.118, "over_the_bulk's": 4.48, "quanta_with_the_chemical_potential_shifted_by_eV": {"-0.2": 0.971, "-0.1": 0.997, "+0.1": 0.998, "+0.2": 0.933}, "conductivity_over_the_bulk's_if_all_states_had_one_lifetime": 11.7}}, "density_of_states_at_the_chemical_potential_per_eV_and_atom_of_the_conductor": 0.289, "the_bulk's_density_of_states": 0.286}}, "agreement_on_the_conductance_per_area": {"[100]": {"range_across_methods_as_percent_of_their_mean": 3, "it_is": "above the bulk's in every method"}}, "inside_the_wire": {"about": "In r²SCAN. The shares of the conductance along [100] weigh each state by its projections on the atoms' spheres, which favour d orbitals.", "a_bond_joins_atoms_of_the_ideal_cut_within_A": 2.89, "percent_of_the_bulk's_bonds_lost": 50, "mean_change_in_a_bond's_length_percent": -1.0, "widest_distance_across_between_nuclei_A": 3.2, "percent_of_atoms_that_lost_a_bond": 100, "percent_of_the_conductance_on_those": 100}, "structure_in_r²SCAN": {"repeat_A": [[5.5466, 0.0, 0.0]], "currents'_directions": {"[100]": [1.0, 0.0, 0.0]}, "atoms_A": [["Si", 1.25, 2.591, 6.872], ["Rh", -0.006, 4.201, 7.92], ["Si", 4.306, 3.648, 6.091], ["Rh", 2.756, 4.125, 7.643], ["Rh", 0.539, 3.265, 4.81], ["Si", 1.241, 4.97, 6.156]]}, "notes_on_the_results": {"doubts": ["An atom moved by 0.9 Å from the ideal cut, so this has partly rebuilt itself, and may no longer have the named faces or the crystal's packing."]}, "run_times": ["r²SCAN relaxation of a bulk crystal, in VASP, 2 runs (8 atoms): 137 to 360 s each on 16 vCPUs (AMD EPYC).", "r²SCAN bands of a bulk crystal, in VASP (8 atoms): 3,902 s on 32 vCPUs (AMD EPYC).", "PBEsol relaxation of a bulk crystal, in VASP, 2 runs (8 atoms): 53 to 428 s each on 16 vCPUs (AMD EPYC).", "PBEsol bands of a bulk crystal, in VASP (8 atoms): 1,360 s on 32 vCPUs (Intel Xeon).", "RPBE relaxation of a bulk crystal, in VASP, 2 runs (8 atoms): 86 to 319 s each on 16 vCPUs (AMD EPYC).", "RPBE bands of a bulk crystal, in VASP (8 atoms): 1,220 s on 32 vCPUs (AMD EPYC).", "PBEsol bands with spin–orbit coupling of a bulk crystal, in VASP (8 atoms): 7,324 s on 32 vCPUs (Intel Xeon).", "PBEsol relaxation of a wire, in VASP, 2 runs (6 atoms): 221 to 259 s each on 16 vCPUs (AMD EPYC, Intel Xeon).", "r²SCAN relaxation of a wire, in VASP (6 atoms): 154 s on 16 vCPUs (AMD EPYC).", "r²SCAN single point of a wire, in VASP, 4 runs (6 atoms): 150 to 300 s each on 16 vCPUs (AMD EPYC, Intel Xeon).", "r²SCAN bands of a wire, in VASP (6 atoms): 557 s on 16 vCPUs (AMD EPYC).", "r²SCAN single point of a bulk crystal, in VASP (8 atoms): 361 s on 16 vCPUs (AMD EPYC).", "PBEsol bands of a wire, in VASP (6 atoms): 243 s on 16 vCPUs (AMD EPYC).", "PBEsol single point of a bulk crystal, in VASP (8 atoms): 121 s on 16 vCPUs (Intel Xeon).", "RPBE bands of a wire, in VASP (6 atoms): 183 s on 16 vCPUs (AMD EPYC).", "RPBE single point of a bulk crystal, in VASP (8 atoms): 120 s on 16 vCPUs (Intel Xeon).", "PBEsol bands with spin–orbit coupling of a wire, in VASP (6 atoms): 585 s on 16 vCPUs (AMD EPYC)."]}